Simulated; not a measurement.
{"series": "The residual resistivity of aluminides with Mo on sites of Al, about 6 for each 100 of all the crystal's sites", "what_changes": "the host", "about": "These values are gathered from the members' own records, and the series may have further members that aren't given here. A pair of members is compared in the methods that have both. The methods disagree on it if two put it in opposite orders, each by more than any stated margin, and it's otherwise too close to tell if one is within that margin. Signs are counted likewise. A percentage is null where the mean size is within the margin. Agreement between methods doesn't show that they're right.", "quantities": [{"quantity": "the residual resistivity, in µΩ·cm", "methods_and_checks": ["The Kubo–Greenwood formula on plane-wave DFT in VASP, with our own extrapolation from an added scattering rate η to none, in three random supercells of about 200 sites, with their atoms at rest after relaxations by a learned potential and then PBEsol. The cells' scatter leaves a value unsure by several per cent or more, in all the methods alike, so close members' order is unsure. We didn't calculate whether a crystal would hold so much disorder. We compared about 680 of our results with about 3 defects for each 100 sites, in PBEsol, with the dilute limit by another method and program, which they needn't match exactly. In hosts with ample carriers, about 530 defects with no spin gave a median of 0.99 times that limit, with four fifths between 0.78 and 1.22 times, and all between 0.3 and 2.5. Another 70 weak scatterers, whose limit is under 5 µΩ·cm, gave 0.8 to 2.3 times, and 34 that were run with spin 0.2 to 1.9. In semimetals and other hosts with few carriers, 46 gave 0.1 to 3.3 times. That leaves out the cases that we call unresolved and ten whose guests lay in another place, and no larger amount was compared. The functionals share these errors, so their spread is no bound on them. This method narrowly passed its lab check on crystals. r²SCAN (or PBEsol, for three with moments) was off by a factor of 1.32 on average, where our limit for passing is 1.35, against the measured residual resistivities of 21 crystals with 2 to 26% of vacancies or solutes. It gave 0.6 to 1.3 times the measured value, but 3.5 times for one nitride whose perfect crystal is unstable. It put in the right order all ten pairs that differ only in amount, and whose measured values differ by over 20%. None had interstitials or exchanged atoms, and none was of NiAl, TiN, Ru, Mo, Rh or Ir."], "members": [{"member": "CuAl2 (θ phase), with 6.2 for each 100 of all its sites, which is 9% of its Al sites", "r²SCAN": 95.7, "PBEsol": 90.5, "LDA": 89.2}, {"member": "RuAl (CsCl type), with 6.1 for each 100 of all its sites, which is 12% of its Al sites", "r²SCAN": 35.5, "PBEsol": 36.1, "LDA": 36.2}], "agreement": {"margin": 2.0, "all methods": {"on_each_member's_sign": {"agree": 2, "disagree": 0}, "on_each_pair's_order": {"agree": 1, "disagree": 0}}, "PBEsol against r²SCAN": {"on_each_member's_sign": {"agree": 2, "disagree": 0}, "on_each_pair's_order": {"agree": 1, "disagree": 0}, "mean_difference": -2.3, "mean_absolute_difference_as_percent_of_the_mean_size": 4.4, "mean_absolute_difference_in_changes_between_members_as_percent_of_their_mean_size": 9.6}, "LDA against r²SCAN": {"on_each_member's_sign": {"agree": 2, "disagree": 0}, "on_each_pair's_order": {"agree": 1, "disagree": 0}, "mean_difference": -2.9, "mean_absolute_difference_as_percent_of_the_mean_size": 5.5, "mean_absolute_difference_in_changes_between_members_as_percent_of_their_mean_size": 12.0}}}]}